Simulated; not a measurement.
{"formula": "Sc2Pt4GaSi3", "space_group": "P-4m2", "property": "Bader charges", "method": {"name": "r²SCAN, with Bader's analysis of the density", "program": "our DFT code", "known_error": "In our tests on over 100 crystals, our DFT code's and VASP's mean charges of an element differed by 0.01 e in the median, and by about 0.3 e at most, in perchlorates, where our DFT code's match a calculation with all the electrons."}, "notes": ["Sites are numbered by element in the order of the structure's list, and are given only where an element's atoms differ by 0.05 e or more.", "A Bader charge is not an oxidation state: in a salt it's usually smaller, and in an alloy it also counts how the atoms share the space.", "Our own script averages the atoms' charges, and gives any maximum of the density on a bond between two like atoms of a non-metal or metalloid to those atoms.", "Electrons between the atoms, as in an electride, count as an atom's unless the density has a maximum there.", "The values leave out spin–orbit coupling."], "values": {"mean_charges_e": {"Sc": 1.68, "Pt": -1.68, "Ga": 0.66, "Si": 0.9}, "charges_of_unlike_sites_e": {"Pt1": -1.25, "Pt2": -1.26, "Pt3": -2.11, "Si1": 0.7, "Si2": 1.0}, "mean_basin_volumes_Å3": {"Sc": 11.4, "Pt": 23.3, "Ga": 12.4, "Si": 11.9}}, "structure": {"cell": {"a": 3.933, "c": 10.605}, "sites": [["Sc", "2g", 0, 0.5, 0.2421], ["Pt", "1a", 0, 0, 0], ["Pt", "1b", 0.5, 0.5, 0], ["Pt", "2g", 0, 0.5, 0.6443], ["Ga", "1c", 0.5, 0.5, 0.5], ["Si", "1d", 0, 0, 0.5], ["Si", "2g", 0, 0.5, 0.8606]], "relaxed_in": "r²SCAN", "starting_structure": "a calculated one from the Alexandria database"}, "ground_state": {"method": "r²SCAN", "program": "our DFT code", "energy_above_hull_meV_per_atom": 70, "magnetic_order": "none"}, "run_times": {"this_property": ["Our DFT code, r²SCAN single point with Bader charges (10 atoms, 588 k-points): 37 s on 4 vCPUs (AMD EPYC)."]}}